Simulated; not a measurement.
{"material": "amorphous SiO₂/largely crystalline HfO₂ with an oxide layer of 75% Ga and 25% Te", "family": "dipole layers between amorphous silica and largely crystalline hafnia", "design": {"dopant": "Te", "codopant": "Ga", "share": 75}, "added_cations_1e14_per_cm2": {"Ga": 5.44, "Te": 1.81}, "method": "Learned potentials made this structure. NEP89 quenched the two films, and PET-MAD relaxed them, and then, with every mass set to 25 u, melted the middle of the stack at 5000 K, held it at 3200 K for 4.5 ps, cooled it to 1400 K in 9 ps and then to 100 K, and relaxed it. r²SCAN at 500 eV (PAW, Γ point, dipole correction) then relaxed it for up to 12 steps, towards 0.12 eV/Å. Atoms tagged 0 stayed where the potentials put them, and those tagged 2 moved as one body. The undoped stacks' and crystalline oxides' values were calculated beforehand in the DFT code, with the same PAW files. A threshold shift is the vacuum step of a blank, which is the same stack with a layer of HfO₂, less this stack's.", "check_against_measurements": "This method missed its check: for six elements, differences between mean shifts were 0.32 V off, where 0.25 was allowed and predicting no change gives 0.44. That supports a large change's direction, and not its size. The other quantities are unchecked. No measured shift was compared for Ga. No measured shift was compared for Te.", "limits": "There is no silicon channel, gate metal or fixed charge, and the layer was put at the interface by hand. The potentials have no explicit long-range electrostatics. PET-MAD's energies favour large dipoles more than r²SCAN's do, so it probably exaggerates differences between layers. The slab's free faces can set its gap. The melt's height is fixed by an assumed volume for each oxide, which the added thickness mostly repeats.", "note": "This is one small glass. Its step scatters from glass to glass by 0.6 to 1.2 V, depending on the layer, so only the mean of many is a prediction. A state's shares are as the DFT code divides it among the atoms, and another division would give other shares.", "zero_of_the_shifts": "The blank only adds HfO₂ to HfO₂, which should shift nothing, yet its vacuum step lies 0.26 ± 0.05 V from that of the stack with no layer, for an unknown cause. So the zero of these shifts is unsure by about that much, and those from the blank were mostly more negative than the measured ones. This layer's mean shift is negative from the blank and positive from the stack with no layer, so the calculation doesn't show which way it moves a threshold.", "threshold_shift_of_all_cells_V": {"mean": -0.071, "standard_error": 0.067, "cells": 128, "mean_from_the_stack_with_no_layer": 0.193}, "r2SCAN": {"vacuum_step_hafnia_less_silica_eV": -1.015, "slab_gap_eV": 3.77, "highest_filled_state_shares": {"O": 0.92, "Si": 0.0, "Hf": 0.02, "Ga": 0.02, "Te": 0.04}, "lowest_empty_state_shares": {"O": 0.53, "Si": 0.12, "Hf": 0.05, "Ga": 0.24, "Te": 0.07}, "threshold_shift_V": -0.603, "largest_force_left_eV_per_angstrom": 0.115, "dopants": {"Ga": {"effective_coordination_number": 3.85, "oxygen_bond_angstrom": 1.844, "share_of_its_oxygens_on_Si": 0.42, "share_of_its_oxygens_on_Hf": 0.37}, "Te": {"effective_coordination_number": 2.98, "oxygen_bond_angstrom": 1.896, "share_of_its_oxygens_on_Si": 0.0, "share_of_its_oxygens_on_Hf": 0.67}}, "Si_O_Si_bridges": 44, "oxygens_on_one_Si": 8, "O_O_bonds": 0}, "structure_from_the_learned_potentials": {"cell_angstrom": [10.5, 10.5, 29.0], "elements": "O O O O Si O Si O O O O O Si O O Si Si Si O Si Si O O O Si O Si O O Si O O O Si O O O O O Si Si O O Si O O O O O Si Si O O O O O O Si Si O Si O O O Si Si O O Si O O Si O O Hf Hf O O O O O O O O O Hf Hf O Hf O Hf Hf Hf Hf O O Hf O Hf O O O O O O O O Hf Hf O Hf Hf Hf O O O Hf O O O O O O Hf O Hf O O O O O O Hf Hf O O O Hf O O O O Hf Hf Ga Ga Ga O Ga O O Ga O O O Ga O O O O Te Te O O O", "tags": "101100001101111010111001000011101101111100010001011101000000111001010010112112121122211212111222212212111212222211222221211211111212212111122212111111111111111111111", "positions_angstrom": [[3.836, 8.639, 10.139], [8.443, 6.073, 7.845], [7.892, 10.464, 17.78], [5.134, 9.927, 11.983], [9.724, 2.888, 8.326], [2.887, 0.908, 8.03], [4.263, 3.494, 6.998], [10.034, 6.24, 5.835], [1.402, 8.6, 9.752], [0.012, 8.927, 16.423], [4.219, 4.968, 6.332], [9.746, 6.54, 10.25], [3.447, 1.827, 9.264], [2.717, 6.356, 10.694], [2.157, 5.168, 19.117], [7.697, 0.242, 5.856], [2.442, 1.67, 11.974], [8.454, 5.959, 6.212], [6.957, 1.375, 11.186], [2.462, 6.561, 12.316], [3.383, 4.76, 14.834], [3.634, 6.554, 8.193], [2.22, 6.694, 6.029], [9.314, 0.322, 11.519], [1.938, 1.7, 6.944], [7.77, 4.581, 5.621], [6.352, 8.117, 6.115], [4.83, 7.526, 5.971], [7.74, 4.87, 10.222], [5.87, 0.291, 10.695], [8.831, 3.018, 11.829], [3.028, 2.708, 6.242], [8.94, 8.908, 9.112], [8.937, 5.507, 9.294], [8.655, 2.882, 7.139], [9.104, 1.899, 9.474], [3.115, 8.067, 12.609], [3.139, 5.635, 13.445], [2.322, 2.076, 10.386], [8.585, 1.659, 10.986], [7.491, 9.409, 8.499], [9.236, 10.458, 5.412], [0.541, 7.594, 7.93], [9.15, 9.672, 12.677], [6.641, 9.567, 5.383], [3.904, 3.24, 8.591], [10.012, 4.357, 8.961], [6.635, 9.714, 9.814], [6.643, 8.289, 7.698], [2.816, 7.492, 9.513], [7.902, 4.381, 11.803], [2.599, 0.008, 11.932], [7.672, 0.173, 7.49], [9.624, 8.222, 12.179], [0.144, 10.117, 7.697], [0.609, 8.67, 5.528], [5.844, 3.1, 6.827], [0.024, 8.908, 8.778], [0.727, 7.261, 6.329], [7.322, 1.73, 5.304], [9.872, 6.668, 11.876], [1.081, 2.035, 12.739], [0.855, 6.406, 12.48], [1.306, 0.767, 5.772], [0.179, 10.134, 6.067], [3.576, 9.28, 11.63], [0.671, 2.4, 7.745], [8.79, 5.597, 12.493], [3.73, 6.478, 6.596], [7.495, 7.1, 5.569], [4.7, 1.017, 9.896], [7.357, 3.101, 6.21], [7.092, 2.157, 16.47], [10.289, 0.397, 18.08], [7.494, 7.206, 23.268], [0.887, 3.544, 19.466], [5.751, 1.277, 14.233], [8.642, 1.957, 23.696], [6.433, 6.439, 15.201], [8.968, 3.708, 21.883], [7.611, 5.538, 19.682], [0.166, 8.967, 19.894], [3.392, 5.453, 23.694], [0.994, 3.704, 21.69], [0.955, 8.956, 23.649], [1.013, 0.451, 19.65], [8.868, 1.835, 17.338], [8.644, 8.955, 23.696], [6.306, 3.797, 19.469], [6.243, 3.709, 21.684], [3.955, 9.047, 18.114], [3.707, 1.849, 18.612], [1.084, 6.95, 19.606], [7.495, 3.707, 23.27], [3.398, 8.96, 23.693], [6.202, 8.958, 23.638], [4.834, 8.959, 22.163], [9.732, 3.634, 18.118], [10.086, 8.957, 22.174], [3.397, 1.957, 23.692], [7.808, 8.98, 19.824], [3.714, 3.707, 21.875], [5.948, 9.464, 15.56], [2.944, 9.029, 16.379], [2.75, 10.441, 18.816], [3.718, 7.207, 21.883], [2.836, 7.521, 18.811], [4.834, 1.959, 22.163], [7.497, 0.205, 23.27], [0.953, 1.958, 23.651], [10.085, 1.958, 22.175], [2.247, 3.705, 23.273], [6.704, 0.286, 19.498], [4.554, 3.733, 18.364], [8.967, 7.21, 21.878], [6.197, 5.458, 23.64], [2.247, 7.207, 23.274], [6.244, 7.205, 21.682], [0.996, 7.21, 21.689], [5.077, 5.675, 19.94], [3.717, 0.209, 21.876], [1.845, 2.604, 17.775], [2.311, 2.099, 20.079], [2.252, 0.206, 23.275], [9.752, 2.07, 15.577], [6.548, 7.349, 19.569], [6.891, 4.726, 17.511], [10.242, 1.967, 20.134], [5.178, 1.912, 20.065], [0.95, 5.461, 23.642], [8.881, 5.39, 16.067], [8.64, 5.459, 23.693], [4.831, 5.456, 22.165], [3.856, 5.673, 18.176], [6.201, 1.96, 23.637], [5.251, 7.393, 17.781], [10.323, 5.352, 20.052], [8.93, 5.495, 18.108], [7.529, 2.171, 19.198], [8.97, 0.207, 21.884], [0.996, 0.206, 21.694], [6.245, 0.206, 21.683], [9.317, 9.04, 18.179], [10.081, 5.46, 22.169], [2.3, 2.26, 16.033], [5.289, 2.897, 13.338], [6.152, 10.069, 13.8], [7.618, 9.466, 13.063], [5.695, 1.041, 16.179], [3.962, 1.649, 16.528], [3.806, 2.333, 12.488], [0.159, 1.439, 14.172], [1.612, 0.687, 15.227], [5.143, 8.944, 19.957], [2.199, 3.657, 14.924], [6.488, 7.833, 16.344], [10.096, 10.183, 13.877], [7.789, 7.57, 17.665], [10.234, 7.06, 18.174], [6.528, 4.031, 12.537], [1.414, 9.229, 15.263], [7.179, 4.714, 15.57], [5.28, 0.237, 18.015], [4.834, 4.02, 14.72], [3.445, 5.618, 16.224]]}, "structure_after_r2SCAN": {"cell_angstrom": [10.5, 10.5, 29.0], "elements": "O O O O Si O Si O O O O O Si O O Si Si Si O Si Si O O O Si O Si O O Si O O O Si O O O O O Si Si O O Si O O O O O Si Si O O O O O O Si Si O Si O O O Si Si O O Si O O Si O O Hf Hf O O O O O O O O O Hf Hf O Hf O Hf Hf Hf Hf O O Hf O Hf O O O O O O O O Hf Hf O Hf Hf Hf O O O Hf O O O O O O Hf O Hf O O O O O O Hf Hf O O O Hf O O O O Hf Hf Ga Ga Ga O Ga O O Ga O O O Ga O O O O Te Te O O O", "tags": "101100001101111010111001000011101101111100010001011101000000111001010010112112121122211212111222212212111212222211222221211211111212212111122212111111111111111111111", "positions_angstrom": [[3.83, 8.728, 10.081], [8.443, 6.073, 7.845], [8.058, 10.934, 17.596], [5.114, 10.014, 11.956], [9.724, 2.888, 8.326], [2.887, 0.908, 8.03], [4.263, 3.494, 6.998], [10.034, 6.24, 5.835], [1.4, 8.643, 9.734], [0.163, 9.346, 16.267], [4.219, 4.968, 6.332], [9.753, 6.587, 10.244], [3.443, 1.839, 9.244], [2.708, 6.422, 10.643], [2.333, 5.661, 18.855], [7.697, 0.242, 5.856], [2.426, 1.803, 11.91], [8.454, 5.959, 6.212], [6.939, 1.44, 11.143], [2.45, 6.679, 12.244], [3.474, 5.024, 14.738], [3.634, 6.554, 8.193], [2.22, 6.694, 6.029], [9.277, 0.338, 11.432], [1.938, 1.7, 6.944], [7.77, 4.581, 5.621], [6.352, 8.117, 6.115], [4.83, 7.526, 5.971], [7.761, 4.904, 10.183], [5.873, 0.336, 10.669], [8.812, 3.053, 11.82], [3.028, 2.708, 6.242], [8.936, 8.898, 9.096], [8.966, 5.534, 9.285], [8.655, 2.882, 7.139], [9.086, 1.92, 9.457], [3.033, 8.205, 12.52], [3.254, 5.8, 13.301], [2.304, 2.147, 10.32], [8.565, 1.701, 10.962], [7.491, 9.409, 8.499], [9.236, 10.458, 5.412], [0.541, 7.594, 7.93], [9.126, 9.765, 12.659], [6.641, 9.567, 5.383], [3.904, 3.24, 8.591], [10.012, 4.357, 8.961], [6.638, 9.744, 9.808], [6.643, 8.289, 7.698], [2.825, 7.548, 9.478], [7.914, 4.441, 11.756], [2.6, 0.141, 11.892], [7.672, 0.173, 7.49], [9.601, 8.287, 12.221], [0.144, 10.117, 7.697], [0.609, 8.67, 5.528], [5.844, 3.1, 6.827], [0.024, 8.908, 8.778], [0.727, 7.261, 6.329], [7.322, 1.73, 5.304], [9.867, 6.74, 11.872], [1.044, 2.209, 12.591], [0.857, 6.478, 12.451], [1.306, 0.767, 5.772], [0.179, 10.134, 6.067], [3.549, 9.396, 11.562], [0.671, 2.4, 7.745], [8.797, 5.646, 12.471], [3.73, 6.478, 6.596], [7.495, 7.1, 5.569], [4.692, 1.037, 9.872], [7.357, 3.101, 6.21], [7.238, 2.63, 16.286], [10.45, 0.863, 17.878], [7.726, 7.727, 23.045], [1.079, 4.047, 19.265], [5.847, 1.526, 14.1], [8.874, 2.477, 23.472], [6.582, 6.779, 14.998], [9.2, 4.229, 21.66], [7.825, 6.027, 19.46], [0.389, 9.475, 19.68], [3.624, 5.974, 23.47], [1.226, 4.224, 21.467], [1.187, 9.477, 23.425], [1.237, 0.965, 19.408], [9.022, 2.298, 17.201], [8.875, 9.475, 23.473], [6.508, 4.282, 19.248], [6.475, 4.229, 21.46], [4.176, 9.534, 17.833], [3.897, 2.333, 18.422], [1.306, 7.461, 19.386], [7.726, 4.227, 23.046], [3.63, 9.481, 23.469], [6.434, 9.479, 23.414], [5.066, 9.479, 21.939], [9.924, 4.125, 17.913], [10.318, 9.478, 21.95], [3.629, 2.478, 23.469], [8.025, 9.448, 19.635], [3.945, 4.227, 21.652], [5.958, 9.745, 15.503], [3.06, 9.441, 16.167], [2.986, 10.892, 18.635], [3.95, 7.728, 21.66], [3.062, 8.023, 18.601], [5.065, 2.479, 21.939], [7.729, 0.726, 23.046], [1.185, 2.479, 23.427], [10.317, 2.478, 21.952], [2.479, 4.226, 23.05], [6.886, 0.752, 19.301], [4.754, 4.208, 18.139], [9.198, 7.73, 21.654], [6.429, 5.978, 23.417], [2.479, 7.727, 23.05], [6.476, 7.726, 21.458], [1.228, 7.73, 21.466], [5.284, 6.15, 19.733], [3.949, 0.73, 21.653], [1.926, 2.908, 17.64], [2.545, 2.611, 19.902], [2.484, 0.727, 23.051], [9.861, 2.488, 15.415], [6.756, 7.824, 19.363], [7.109, 5.177, 17.297], [10.452, 2.469, 19.91], [5.394, 2.411, 19.85], [1.181, 5.982, 23.418], [9.069, 5.84, 15.832], [8.872, 5.98, 23.469], [5.063, 5.977, 21.941], [4.046, 6.148, 17.97], [6.433, 2.48, 23.413], [5.434, 7.808, 17.594], [10.538, 5.86, 19.838], [9.144, 5.984, 17.89], [7.735, 2.653, 19.006], [9.202, 0.727, 21.66], [1.228, 0.726, 21.47], [6.477, 0.727, 21.46], [9.502, 9.518, 18.01], [10.313, 5.981, 21.945], [2.31, 2.555, 15.88], [5.257, 3.11, 13.242], [6.129, 10.274, 13.749], [7.595, 9.592, 13.066], [5.809, 1.557, 16.017], [4.03, 2.05, 16.335], [3.777, 2.472, 12.439], [0.126, 1.677, 14.036], [1.66, 0.994, 15.031], [5.38, 9.464, 19.702], [2.228, 4.003, 14.849], [6.66, 8.154, 16.158], [10.062, 10.406, 13.808], [7.976, 8.021, 17.47], [10.431, 7.551, 17.984], [6.503, 4.16, 12.416], [1.528, 9.551, 15.074], [7.4, 5.098, 15.369], [5.47, 0.759, 17.806], [4.896, 4.237, 14.636], [3.576, 5.999, 16.043]]}, "run_times": ["melt and quench of 2 cells with the learned potential PET-MAD, 64 runs (165 atoms): 2,039 to 6,008 s each on 4 vCPUs (AMD EPYC, Intel Xeon).", "r²SCAN relaxation, 128 runs (165 atoms): 120 to 684 s each on 16 vCPUs (AMD EPYC, Intel Xeon).", "HSE06 single point, 4 runs (165 atoms): 611 to 783 s each on 16 vCPUs (AMD EPYC)."]}